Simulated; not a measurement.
{"material": "GdSi on InAlP₂(110)", "family": "semiconductors under one contact", "design": {"semiconductor": "InAlP2", "face": "(110)", "contact": "GdSi"}, "name": "GdSi on InAlP₂(110)", "semiconductor": "InAlP2", "semiconductor_face": "(110)", "contact": "GdSi", "contact_structure": "FeB type", "contact_space_group": "Pnma", "spin": "none, so any magnetic order is left out", "terminating_element": null, "segregated_element": null, "method": "Periodic cells of alternating semiconductor and contact, each with two interfaces and its own orientation of the contact, which takes the strain. The learned potential PET-MAD chose each cell's endings and arrangement. Our DFT code then relaxed all but the semiconductor's middle in r²SCAN (with that build's own PAW datasets, at 510 eV). That build's own runs of the bulk crystals set its energies and levels against tables of the crystals' lattices, energies of formation and HSE06 band edges. A barrier joins r²SCAN's Fermi level to the bulk's HSE06 band edges through the electrostatic potential in that middle, with spin–orbit coupling in the valence edge. It and the interface energy are means of the cell's two interfaces. The interface energy is against the bulk semiconductor and the strained contact, whose strain energy is the learned potential's, at the chemical potentials given, which are in the middle of any range that is left free, and against the pure element for any added atoms. That with no reservoir has each cell at the potentials that favour it least, of those that the two crystals allow with the difference between the two mixed elements held as given. A relaxation has settled once its forces are under 0.12 eV/Å and the next step promises under 0.03 eV, or once they are under 0.35 eV/Å and two steps have gained under 0.03 eV.", "check_against_measurements": {"summary": "The calculated electron barriers were compared with 84 published values, for cleanly laid metals and a few silicides on 16 semiconductors, and their difference between two semiconductors under one contact was 0.42 eV off (root mean square), or 0.38 eV without two partly finished cases. Diamond, SiC, GaN and ZnO were then set aside, as their barriers had been 0.6 to 1.2 eV off in separate checks of changing the contact, and on the other eleven it was 0.30 eV off, against 0.58 eV for predicting none, with barriers that were 0.16 eV too low on average, and nearly 0.4 eV on ZnS, ZnTe and CdTe. The difference between two contacts on one III–V crystal was worse than predicting none, and so was that between two nitrides or other such compounds on Si or Ge. On Ge, counting a later comparison, six of the seven contacts that were calculated under 0.35 eV measure 0.49 to 0.60. The ordered alloys, InAs, GaSb, AlSb, AlP, BP, BAs, BeTe, CdSe, the polar faces of CdS, compound contacts on any of these but Si and Ge, hole barriers, interface energies and the effect of changing the face are unchecked.", "properties": {"electron barrier": {"bar": "missed, with an error in a change of 0.42 eV, against a bar of 0.40 and 1.50 for predicting no change, once two partly finished cases are counted", "least_change_taken_as_resolved": "0.45 eV"}}, "failed": {"a barrier's change between two contacts on one III–V crystal": "an error in a change of 0.22 eV, against a bar of 0.40 and 0.17 for predicting no change", "a barrier's change between two nitrides or other such compounds on Si or Ge": "an error in a change of 0.36 eV, against a bar of 0.40 and 0.26 for predicting no change"}}, "notes": ["the 4f electrons of Gd are held in the core, as for a trivalent atom", "every interface is clean and at 0 K; the search lets the outer 3 to 4 Å of each crystal mix, which for a reactive metal can take up most or all of the contact, as that may be only 11 Å thick", "the search is short and can miss the lowest arrangement, and the barriers have no image lowering or band bending", "the k-mesh is shifted to leave out the zone's centre, so states at a band's very edge aren't sampled; a negative barrier means that the Fermi level lies in the band, and its size is rough", "VASP supplied the band edges' small steps from the k-mesh to the true extrema, and the spin–orbit shift", "the learned potential was given Y in place of Gd", "the two mixed elements' chemical potentials differ as the energies of formation of InP and AlP do, or as nearly as the contact allows", "InAlP₂ is an ordered crystal, which stands for the alloy with equal parts"], "caution": "Some of these results are doubtful; see the notes after them.", "electron_barrier_eV": 1.02, "hole_barrier_eV": 1.21, "hse06_band_gap_eV": 2.23, "interface_energy_J_per_m2": null, "interface_energy_with_no_reservoir_J_per_m2": null, "values_are": "means over the cells", "cells_without_a_result": 0, "barrier_standard_error_eV": 0.1, "barrier_standard_error_is": "from these cells' scatter", "chemical_potentials_against_the_elements_eV": {"In": -0.36, "Al": -1.1, "P": -0.36, "Gd": -0.9, "Si": -0.9}, "cells": [{"contact_face": "(100)", "contact_strains_percent": [4.0, -1.1], "area_angstrom2": 45.7, "formula": "Al13Gd18In14P30Si12", "electron_barrier_eV": 1.13, "hole_barrier_eV": 1.11, "interface_energy_J_per_m2": null, "rough_electron_barriers_at_the_semiconductors_upper_and_lower_faces_from_the_field_in_its_middle_eV": [0.94, 1.31], "k_mesh": [4, 4, 1], "largest_force_eV_per_angstrom": 0.112, "relaxation_settled": true, "thickest_mixed_layer_angstrom": 2.1, "contact_atoms": 30, "contact_atoms_over_3.6_angstrom_from_the_semiconductors": 20, "structure_from_the_learned_potential": {"lattice_angstrom": [[4.012, 5.692, 0.0], [-4.012, 5.692, 0.0], [2.327, -0.961, 43.318]], "species": ["Si", "Si", "Si", "Si", "Gd", "Gd", "Gd", "Gd", "P", "P", "P", "In", "Gd", "P", "In", "P", "P", "Al", "Al", "In", "In", "P", "P", "Al", "P", "Al", "P", "In", "In", "P", "P", "Al", "P", "Al", "P", "In", "In", "P", "P", "Al", "P", "Al", "P", "In", "In", "P", "P", "Al", "P", "Al", "P", "P", "P", "In", "In", "Al", "Al", "P", "P", "In", "Al", "P", "Gd", "In", "P", "P", "P", "Gd", "Gd", "Gd", "Gd", "Si", "Si", "Si", "Si", "Gd", "Gd", "Gd", "Gd", "Si", "Si", "Si", "Si", "Gd", "Gd", "Gd", "Gd"], "cartesian_positions_angstrom": [[-2.193, 6.092, -17.987], [1.823, 6.099, -17.984], [-0.179, 4.717, -17.264], [-0.196, 10.401, -17.233], [-0.196, 7.569, -16.374], [-0.163, 1.918, -16.356], [-2.252, 4.83, -14.844], [1.857, 4.826, -14.803], [1.823, 7.684, -14.518], [-2.182, 7.677, -14.467], [-0.247, 4.88, -13.143], [-0.275, 1.91, -12.739], [-0.115, 7.548, -12.516], [-0.245, 10.396, -12.409], [1.401, 4.034, -11.332], [1.969, 7.127, -10.227], [-1.851, 6.948, -10.201], [0.014, 11.446, -10.195], [0.133, 5.739, -9.622], [-1.918, 8.466, -8.092], [1.954, 8.526, -8.088], [-0.002, 10.154, -8.114], [0.031, 4.258, -7.846], [-4.012, 5.692, -6.018], [-2.006, 6.986, -6.018], [0.0, 5.692, -6.018], [2.006, 6.986, -6.018], [2.006, 2.846, -4.012], [-2.006, 2.846, -4.012], [0.0, 10.09, -4.012], [0.0, 4.398, -4.012], [-4.012, 5.692, -2.006], [-2.006, 6.986, -2.006], [0.0, 5.692, -2.006], [2.006, 6.986, -2.006], [2.006, 2.846, -0.0], [-2.006, 2.846, -0.0], [0.0, 10.09, 0.0], [-0.0, 4.398, 0.0], [-4.012, 5.692, 2.006], [-2.006, 6.986, 2.006], [0.0, 5.692, 2.006], [2.006, 6.986, 2.006], [2.006, 2.846, 4.012], [-2.006, 2.846, 4.012], [0.0, 10.09, 4.012], [-0.0, 4.398, 4.012], [-4.012, 5.692, 6.018], [-2.006, 6.986, 6.018], [0.0, 5.692, 6.018], [2.006, 6.986, 6.018], [-0.014, 9.916, 7.816], [-0.004, 4.478, 8.115], [-2.104, 8.492, 8.069], [2.069, 8.492, 8.111], [-0.093, 11.31, 9.647], [0.067, 5.865, 10.12], [-2.17, 6.947, 10.23], [2.152, 7.111, 10.268], [2.827, 3.81, 11.448], [-2.418, 4.772, 11.651], [-0.126, 4.869, 12.343], [0.105, 2.084, 12.665], [0.193, 7.497, 12.987], [0.096, 10.857, 13.383], [2.146, 7.901, 14.667], [-1.895, 7.924, 14.658], [-1.862, 5.073, 15.135], [2.159, 5.058, 15.224], [0.124, 7.96, 16.546], [0.14, 2.265, 16.579], [0.127, 5.164, 17.452], [0.149, 10.848, 17.483], [-1.873, 3.748, 18.181], [-1.865, 9.448, 18.188], [2.14, 6.611, 19.264], [-1.866, 6.611, 19.269], [0.133, 3.768, 20.363], [0.138, 9.461, 20.371], [-3.874, 6.57, 21.461], [0.138, 6.568, 21.46], [2.143, 8.012, 22.06], [-1.873, 8.011, 22.058], [2.143, 5.122, 23.151], [-1.871, 5.12, 23.152], [0.134, 2.282, 24.256], [0.133, 7.976, 24.249]]}, "structure_relaxed_in_r2scan": {"lattice_angstrom": [[4.012, 5.692, 0.0], [-4.012, 5.692, 0.0], [2.334, -0.915, 43.427]], "species": ["Si", "Si", "Si", "Si", "Gd", "Gd", "Gd", "Gd", "P", "P", "P", "In", "Gd", "P", "In", "P", "P", "Al", "Al", "In", "In", "P", "P", "Al", "P", "Al", "P", "In", "In", "P", "P", "Al", "P", "Al", "P", "In", "In", "P", "P", "Al", "P", "Al", "P", "In", "In", "P", "P", "Al", "P", "Al", "P", "P", "P", "In", "In", "Al", "Al", "P", "P", "In", "Al", "P", "Gd", "In", "P", "P", "P", "Gd", "Gd", "Gd", "Gd", "Si", "Si", "Si", "Si", "Gd", "Gd", "Gd", "Gd", "Si", "Si", "Si", "Si", "Gd", "Gd", "Gd", "Gd"], "cartesian_positions_angstrom": [[-2.182, 6.055, -17.994], [1.806, 6.072, -17.984], [-0.196, 4.673, -17.362], [-0.192, 10.391, -17.323], [-0.2, 7.53, -16.343], [-0.154, 1.902, -16.396], [-2.251, 4.838, -14.88], [1.846, 4.826, -14.851], [1.848, 7.722, -14.527], [-2.201, 7.711, -14.469], [-0.251, 5.006, -13.202], [-0.317, 1.916, -12.72], [-0.073, 7.612, -12.452], [-0.304, 10.451, -12.41], [1.298, 3.95, -11.388], [1.984, 7.126, -10.189], [-1.846, 6.919, -10.175], [0.009, 11.44, -10.168], [0.151, 5.688, -9.652], [-1.926, 8.455, -8.094], [1.959, 8.535, -8.077], [-0.009, 10.147, -8.107], [0.035, 4.259, -7.836], [-4.012, 5.692, -6.018], [-2.006, 6.986, -6.018], [0.0, 5.692, -6.018], [2.006, 6.986, -6.018], [2.006, 2.846, -4.012], [-2.006, 2.846, -4.012], [0.0, 10.09, -4.012], [0.0, 4.398, -4.012], [-4.012, 5.692, -2.006], [-2.006, 6.986, -2.006], [0.0, 5.692, -2.006], [2.006, 6.986, -2.006], [2.006, 2.846, 0.0], [-2.006, 2.846, 0.0], [0.0, 10.09, 0.0], [0.0, 4.398, 0.0], [-4.012, 5.692, 2.006], [-2.006, 6.986, 2.006], [0.0, 5.692, 2.006], [2.006, 6.986, 2.006], [2.006, 2.846, 4.012], [-2.006, 2.846, 4.012], [0.0, 10.09, 4.012], [0.0, 4.398, 4.012], [-4.012, 5.692, 6.018], [-2.006, 6.986, 6.018], [0.0, 5.692, 6.018], [2.006, 6.986, 6.018], [-0.008, 9.922, 7.825], [0.006, 4.467, 8.122], [-2.092, 8.49, 8.058], [2.072, 8.495, 8.105], [-0.08, 11.313, 9.653], [0.085, 5.818, 10.15], [-2.132, 6.894, 10.159], [2.146, 7.099, 10.243], [2.761, 3.857, 11.443], [-2.443, 4.786, 11.675], [-0.206, 4.959, 12.431], [0.134, 2.149, 12.566], [0.244, 7.61, 12.902], [0.079, 10.897, 13.386], [2.143, 7.899, 14.609], [-1.885, 7.939, 14.58], [-1.867, 5.08, 15.116], [2.158, 5.043, 15.232], [0.121, 7.972, 16.514], [0.152, 2.244, 16.54], [0.122, 5.174, 17.483], [0.145, 10.847, 17.526], [-1.861, 3.755, 18.146], [-1.877, 9.461, 18.146], [2.131, 6.645, 19.268], [-1.86, 6.644, 19.267], [0.141, 3.792, 20.381], [0.136, 9.49, 20.379], [-3.872, 6.584, 21.499], [0.133, 6.581, 21.497], [2.143, 8.016, 22.08], [-1.866, 8.014, 22.081], [2.142, 5.116, 23.199], [-1.868, 5.113, 23.213], [0.131, 2.258, 24.311], [0.146, 7.953, 24.311]]}}, {"contact_face": "(010)", "contact_strains_percent": [0.2, -1.1], "area_angstrom2": 45.7, "formula": "Al12Gd16In12P28Si12", "electron_barrier_eV": 0.92, "hole_barrier_eV": 1.31, "interface_energy_J_per_m2": null, "k_mesh": [6, 4, 1], "largest_force_eV_per_angstrom": 0.117, "relaxation_settled": true, "thickest_mixed_layer_angstrom": 0.3, "contact_atoms": 28, "contact_atoms_over_3.6_angstrom_from_the_semiconductors": 16, "structure_from_the_learned_potential": {"lattice_angstrom": [[0.0, 5.692, 0.0], [-8.024, 0.0, 0.0], [0.117, -0.081, 40.222]], "species": ["Si", "Gd", "Gd", "Si", "P", "P", "Gd", "Gd", "P", "In", "In", "P", "P", "Al", "Al", "P", "In", "In", "P", "P", "Al", "P", "Al", "P", "In", "In", "P", "P", "Al", "P", "Al", "P", "In", "In", "P", "P", "Al", "P", "Al", "P", "In", "In", "P", "P", "Al", "P", "Al", "P", "P", "P", "In", "In", "Al", "Al", "P", "P", "P", "Gd", "P", "Gd", "Gd", "Gd", "Si", "Si", "Gd", "Si", "Si", "Gd", "Si", "Gd", "Gd", "Si", "Gd", "Si", "Si", "Gd", "Si", "Gd", "Gd", "Si"], "cartesian_positions_angstrom": [[-0.804, 5.532, -16.474], [-7.882, 2.794, -16.345], [-3.752, 1.358, -16.292], [-4.889, 4.288, -16.275], [-5.691, 2.623, -14.643], [-1.646, 1.608, -14.363], [-2.491, 4.44, -14.356], [-6.773, 5.68, -14.337], [-0.09, 4.467, -12.128], [-5.995, 3.004, -12.056], [-1.989, 2.642, -11.962], [-3.948, 4.481, -11.998], [-6.014, 1.288, -10.146], [0.006, 5.651, -10.071], [-3.994, 5.676, -9.998], [-1.983, 1.253, -9.926], [-6.021, 2.802, -8.058], [-1.993, 2.892, -7.986], [-7.988, 4.403, -8.037], [-4.036, 4.387, -8.007], [-4.012, 0.0, -6.018], [-6.018, 1.294, -6.018], [-8.024, 0.0, -6.018], [-2.006, 1.294, -6.018], [-6.018, 2.846, -4.012], [-2.006, 2.846, -4.012], [-4.012, 4.398, -4.012], [-8.024, 4.398, -4.012], [-4.012, 0.0, -2.006], [-6.018, 1.294, -2.006], [-8.024, 0.0, -2.006], [-2.006, 1.294, -2.006], [-6.018, 2.846, -0.0], [-2.006, 2.846, -0.0], [-4.012, 4.398, 0.0], [-8.024, 4.398, 0.0], [-4.012, 0.0, 2.006], [-6.018, 1.294, 2.006], [-8.024, 0.0, 2.006], [-2.006, 1.294, 2.006], [-6.018, 2.846, 4.012], [-2.006, 2.846, 4.012], [-4.012, 4.398, 4.012], [-8.024, 4.398, 4.012], [-4.012, 0.0, 6.018], [-6.018, 1.294, 6.018], [-8.024, 0.0, 6.018], [-2.006, 1.294, 6.018], [-4.023, 4.34, 7.969], [-8.025, 4.354, 7.996], [-2.012, 2.799, 8.07], [-6.031, 2.782, 8.089], [-4.022, 5.557, 9.961], [-0.027, 5.61, 9.992], [-1.983, 1.355, 10.14], [-5.998, 1.322, 10.164], [-4.266, 4.62, 12.131], [-7.87, 2.216, 12.154], [-0.257, 4.868, 12.213], [-3.872, 1.751, 12.257], [-6.351, 5.322, 14.086], [-2.37, 4.316, 14.1], [-1.572, 1.51, 14.403], [-5.611, 2.446, 14.437], [-3.703, 1.216, 16.246], [-0.77, 5.62, 16.177], [-4.782, 4.044, 16.189], [-7.728, 2.758, 16.259], [-1.417, 1.276, 18.154], [-2.526, 4.072, 18.124], [-6.538, 5.583, 18.12], [-5.429, 2.684, 18.162], [-3.678, 1.218, 20.059], [-0.778, 5.534, 20.032], [-4.791, 4.126, 20.042], [-7.687, 2.754, 20.052], [-1.409, 1.278, 21.936], [-2.544, 4.084, 21.967], [-6.507, 5.596, 21.942], [-5.41, 2.713, 21.976]]}, "structure_relaxed_in_r2scan": {"lattice_angstrom": [[0.0, 5.692, 0.0], [-8.024, 0.0, 0.0], [0.126, -0.095, 40.334]], "species": ["Si", "Gd", "Gd", "Si", "P", "P", "Gd", "Gd", "P", "In", "In", "P", "P", "Al", "Al", "P", "In", "In", "P", "P", "Al", "P", "Al", "P", "In", "In", "P", "P", "Al", "P", "Al", "P", "In", "In", "P", "P", "Al", "P", "Al", "P", "In", "In", "P", "P", "Al", "P", "Al", "P", "P", "P", "In", "In", "Al", "Al", "P", "P", "P", "Gd", "P", "Gd", "Gd", "Gd", "Si", "Si", "Gd", "Si", "Si", "Gd", "Si", "Gd", "Gd", "Si", "Gd", "Si", "Si", "Gd", "Si", "Gd", "Gd", "Si"], "cartesian_positions_angstrom": [[-0.837, 5.559, -16.488], [-7.846, 2.824, -16.358], [-3.732, 1.36, -16.328], [-4.901, 4.301, -16.34], [-5.65, 2.665, -14.641], [-1.572, 1.534, -14.382], [-2.555, 4.387, -14.384], [-6.81, 5.688, -14.303], [-0.1, 4.44, -12.098], [-6.01, 3.01, -12.03], [-1.996, 2.648, -11.967], [-3.977, 4.496, -11.988], [-6.016, 1.28, -10.126], [0.003, 5.646, -10.068], [-3.998, 5.675, -9.987], [-1.989, 1.251, -9.932], [-6.025, 2.803, -8.063], [-1.992, 2.888, -7.995], [-7.993, 4.402, -8.027], [-4.035, 4.381, -7.997], [-4.012, 0.0, -6.018], [-6.018, 1.294, -6.018], [-8.024, 0.0, -6.018], [-2.006, 1.294, -6.018], [-6.018, 2.846, -4.012], [-2.006, 2.846, -4.012], [-4.012, 4.398, -4.012], [-8.024, 4.398, -4.012], [-4.012, 0.0, -2.006], [-6.018, 1.294, -2.006], [-8.024, 0.0, -2.006], [-2.006, 1.294, -2.006], [-6.018, 2.846, 0.0], [-2.006, 2.846, 0.0], [-4.012, 4.398, 0.0], [-8.024, 4.398, 0.0], [-4.012, 0.0, 2.006], [-6.018, 1.294, 2.006], [-8.024, 0.0, 2.006], [-2.006, 1.294, 2.006], [-6.018, 2.846, 4.012], [-2.006, 2.846, 4.012], [-4.012, 4.398, 4.012], [-8.024, 4.398, 4.012], [-4.012, 0.0, 6.018], [-6.018, 1.294, 6.018], [-8.024, 0.0, 6.018], [-2.006, 1.294, 6.018], [-4.015, 4.328, 7.96], [-8.023, 4.345, 7.975], [-2.003, 2.799, 8.062], [-6.025, 2.79, 8.074], [-4.01, 5.561, 9.931], [-0.014, 5.594, 9.958], [-1.994, 1.33, 10.111], [-6.018, 1.306, 10.12], [-4.201, 4.7, 12.114], [-8.006, 2.143, 12.111], [-0.184, 4.823, 12.159], [-4.011, 1.877, 12.157], [-6.364, 5.321, 14.089], [-2.381, 4.333, 14.113], [-1.559, 1.51, 14.453], [-5.569, 2.454, 14.49], [-3.683, 1.196, 16.299], [-0.786, 5.618, 16.221], [-4.793, 4.069, 16.239], [-7.711, 2.784, 16.304], [-1.367, 1.273, 18.19], [-2.524, 4.069, 18.187], [-6.53, 5.604, 18.169], [-5.376, 2.703, 18.205], [-3.666, 1.215, 20.118], [-0.8, 5.531, 20.08], [-4.82, 4.134, 20.099], [-7.671, 2.765, 20.075], [-1.377, 1.311, 21.972], [-2.538, 4.089, 22.008], [-6.531, 5.613, 21.998], [-5.39, 2.686, 22.008]]}}], "notes_on_the_results": {"why_null": "Values of interface_energy_J_per_m2 and interface_energy_with_no_reservoir_J_per_m2 that aren't known to be sound are left out.", "notes": ["in cells 1 and 2 the two interfaces together are rich in the semiconductor's anions, as the search could choose among a face's endings and add atoms; a real contact with fewer to draw on could have another barrier", "in 1 of its 2 cells the two crystals have mixed, so the interface isn't abrupt: the barrier there is that of the mixed layer found, and not of the contact's own crystal and face, and the interface energy includes the heat of that reaction, as far as this thin cell and short search let it go", "the search could add or remove atoms at the chemical potentials given, as if from a reservoir"]}, "run_times": ["structure search with the learned potential PET-MAD, 4 runs (80 to 166 atoms): 255 to 657 s each on 16 vCPUs (Intel Xeon).", "r²SCAN relaxation of a contact's cell in our DFT code, 2 runs (80 to 87 atoms): 44 to 45 s each on 16 vCPUs (AMD EPYC).", "r²SCAN single point of a contact's cell in our DFT code, 2 runs (80 to 87 atoms): 64 to 72 s each on 16 vCPUs (AMD EPYC, Intel Xeon).", "r²SCAN single point of the bulk semiconductor in our DFT code (4 atoms): 5 s on 16 vCPUs (Intel Xeon).", "r²SCAN single points of the bulk references in our DFT code, 3 runs (2 to 8 atoms): 6 to 9 s each on 8 vCPUs (AMD EPYC, Intel Xeon).", "r²SCAN single points of the bulk references in our DFT code, 4 runs (1 to 4 atoms): 4 to 6 s each on 16 vCPUs (AMD EPYC)."]}